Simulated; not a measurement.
{"formula": "BaEu2(PO4)2", "space_group": "R-3m", "property": "relaxed structure and formation energy", "method": {"name": "r²SCAN", "program": "dft", "known_error": "On oxides and halides in our tests, it missed measured formation enthalpies by 0.07 eV per atom and volumes by 1% on average. Its competing phases and elements may have used any of our builds. Put on one zero, their energies agreed within 0.13 meV per atom in nine of ten, but about one magnetic run in fifty ended in another state."}, "notes": ["A learned potential took the relaxation's first steps, and DFT finished it. No distortion of lower symmetry was looked for, except any that an order of spins or orbitals brings, so the crystal may be unstable against one.", "The hull is built from a list of measured and predicted phases of these elements, in the same method. Most of those were relaxed by a learned potential and then loosely by DFT, which in a few left the potential's cell as it was.", "A label such as O1 counts that element's sites, in the structure's order.", "The formation energy is relative to bcc Ba, distorted bcc Eu (antiferromagnetic in r²SCAN), black P (measured enthalpies usually start from red P or else from white P, which lies higher) and O₂ molecules.", "Our list of phases has no other structure of this formula, so none was compared.", "r²SCAN can make the volume of a compound of divalent Eu 5% too small.", "r²SCAN can choose the wrong magnetic order, or give one to a crystal that really has none."], "caution": "Some of these results are doubtful; see the notes after them.", "structure": {"cell": {"a": 5.44, "c": 20.212}, "sites": [["Ba", "3a", 0, 0, 0], ["Eu", "6c", 0, 0, 0.2067], ["P", "6c", 0, 0, 0.41], ["O", "6c", 0, 0, 0.3339], ["O", "18h", 0.1542, 0.8458, 0.5635]], "relaxed_in": "r²SCAN", "before_relaxation": {"source": "a calculated one from the Open Quantum Materials Database", "space_group": "R-3m", "cell": {"a": 5.347, "c": 19.56}, "sites": [["Ba", "3a", 0, 0, 0], ["Eu", "6c", 0, 0, 0.2055], ["P", "6c", 0, 0, 0.4114], ["O", "6c", 0, 0, 0.332], ["O", "18h", 0.1571, 0.8429, 0.5609]]}}, "values": {"formation_energy_eV_per_atom": -3.098, "energy_above_hull_meV_per_atom": 23, "cohesive_energy_eV_per_atom": 5.86, "band_gap_eV": 1.53, "gap_is_direct": true, "least_direct_gap_eV": 1.53, "density_g_per_cm3": 6.07, "volume_Å3_per_atom": 13.28, "magnetic_order": "ferromagnetic", "kind_of_order_is_decided_in_this_method": false, "net_moment_μB_per_formula_unit": 14.0, "dimensions_of_bonding": 3, "is_polar": false, "nearest_neighbours_Å": {"P–O": 1.54, "Eu–O": 2.57, "Ba–O": 2.68}, "neighbours": {"Ba": "12 O (6 at 2.68 and 6 at 3.14 Å)", "Eu": "10 O (1 at 2.57, 3 at 2.69 and 6 at 2.76 Å)", "P": "4 O (1 at 1.54 and 3 at 1.55 Å)", "O1": "1 P at 1.54 Å, 1 Eu at 2.57 Å and 3 Ba at 3.14 Å", "O2": "1 P at 1.55 Å, 1 Ba at 2.68 Å and 3 Eu (1 at 2.69 and 2 at 2.76 Å)"}, "shortest_distances_of_other_pairs_Å": {"Ba–P": 3.5, "Eu–Eu": 3.53}, "lowest_mixture_of_other_formulas": [{"formula": "Eu5O(PO4)3", "space_group": "P6_3/m", "share_of_atoms": 0.574, "formation_energy_eV_per_atom": -3.148, "structure_is_from": "the Materials Project"}, {"formula": "Ba3(PO4)2", "space_group": "R-3m", "share_of_atoms": 0.333, "formation_energy_eV_per_atom": -3.151, "structure_is_from": "the Materials Project"}, {"formula": "Eu5(PO4)4", "space_group": "P-1", "share_of_atoms": 0.086, "formation_energy_eV_per_atom": -3.07, "structure_is_by_analogy": true}, {"formula": "P", "share_of_atoms": 0.007}], "energy_above_that_mixture_meV_per_atom": 23}, "notes_on_the_results": {"notes": ["Through its 12 O, Ba shares faces with 8 Eu, and edges with 6 Ba and 6 P. Through its 10 O, Eu shares faces with 4 Ba and 3 Eu, edges with 3 P, and corners with 6 Eu and 4 P. Through its 4 O, P shares edges with 3 Ba and 3 Eu, and corners with 4 Eu.", "Going by its formulas, the lowest mixture of competing phases holds more trivalent Eu than the crystal does. r²SCAN binds that ion too weakly, and so puts the crystal too low against that mixture.", "The magnetic order is undecided, since the lowest states are too close to rank with confidence.", "The gap depends on the order: in r²SCAN and on the same k-points, another state, with opposed spins and no net moment, has a gap that is 0.12 eV wider.", "The band gap is direct, at a point near k = (0.06, 0, 1.49). Both edges of the gap belong to the majority spin. The valence bands are as high at Γ, to within 0.01 eV. r²SCAN puts europium's filled 4f states too high, so the real gap may be much wider than r²SCAN's. Here k is in the reciprocal axes of the conventional cell."]}, "run_times": {"relaxation_and_ground_state": ["The learned potential PET-OMat, first guess at the structure, which DFT may not use (13 atoms): 15 s on 4 vCPUs (Intel Xeon).", "r²SCAN single point, 10 runs (spin-polarised): from 11 s (13 atoms, 108 k-points, light settings) to 27 s (13 atoms, 256 k-points) on 4 vCPUs (Intel Xeon), summing to 3.0 min.", "r²SCAN single point, 7 runs (spin-polarised): from 8 s (26 atoms, 54 k-points, light settings) to 82 s (52 atoms, 64 k-points) on 16 vCPUs, summing to 3.4 min.", "r²SCAN relaxation (13 atoms, 108 k-points, spin-polarised, 6 steps): 9 s on 16 vCPUs (Intel Xeon).", "r²SCAN single point with band energies, 4 runs (13 atoms, 256 k-points, spin-polarised): from 7 s (bands at 20 k-points) to 30 s (bands at 50 k-points) on 16 vCPUs, summing to 66 s.", "Together these used 87 vCPU-minutes."]}}